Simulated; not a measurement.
{"formula": "TlBrCl4", "space_group": "C2/c", "property": "orbital make-up of the electronic states", "method": {"name": "r²SCAN+rVV10, with Löwdin's projections of the states", "program": "our DFT code", "known_error": "In our tests on 61 crystals, our DFT code and VASP agreed within 0.05 eV on a centre and 1 point on a share nine times in ten, but another choice of orbitals often changes a share by 10 to 60% of itself, and typically moves a centre by 0.1 eV, or by 0.3 for an early metal's d and 0.7 for a metal's p."}, "notes": ["Our DFT code projects the states on free atoms' orbitals, made orthogonal by Löwdin's method, and our own script averages over energy, so counts and shares are approximate.", "A shell's centre is the mean energy of the middle 80% of its filled states, over all its element's atoms, and its marks are the means around their 10% and 90% points. Its count includes its share of the bonds, so a formally empty shell has one too.", "Energies are from the valence-band top, and states are counted down to −17 eV. A shell may have gaps between its marks, so its centre is a mean and needn't be a level. Weight in a distant band can pull a mark far out, and the centre too.", "The shares of the highest filled and the lowest empty state are means over any states that are degenerate with them. Those within 0.3 eV can differ, since a flatter band nearby can outweigh that state.", "The rest of the states lies in shells that aren't named, such as most elements' outer s, or in no orbital, as between the atoms.", "These states are calculated without spin–orbit coupling, which would split Br 4p and Tl 6p.", "The remaining notes are on the crystal's structure and ground state.", "The gap of a halide in r²SCAN+rVV10 is typically 25 to 35% too narrow, by our tests."], "values": {"filled_shells": {"Tl 6s": {"electrons_per_atom": 1.1, "centre_eV": -6.18, "lower_mark_eV": -12.3, "upper_mark_eV": -4.8}, "Tl 6p": {"electrons_per_atom": 1.3, "centre_eV": null, "lower_mark_eV": null, "upper_mark_eV": -2.3}, "Br 4p": {"electrons_per_atom": 4.9, "centre_eV": -1.59, "lower_mark_eV": -5.0, "upper_mark_eV": -0.1}, "Cl 3p": {"electrons_per_atom": 5.3, "centre_eV": -2.02, "lower_mark_eV": -4.5, "upper_mark_eV": -0.8}}, "shares_within_0.3_eV_of_the_valence_band_top_percent": {"Br 4p": 58, "Cl 3p": 41, "the rest": 1}, "shares_within_0.3_eV_of_the_conduction_band_bottom_percent": {"Cl 3p": 49, "Tl 6s": 44, "Br 4p": 2, "the rest": 5}, "shares_of_the_highest_filled_state_percent": {"Br 4p": 54, "Cl 3p": 45, "the rest": 1}, "shares_of_the_lowest_empty_state_percent": {"Cl 3p": 47, "Tl 6s": 47, "the rest": 5}}, "structure": {"cell": {"a": 6.847, "b": 17.719, "c": 6.489, "beta": 95.64}, "sites": [["Tl", "4e", 0, 0.0542, 0.25], ["Br", "4e", 0, 0.6614, 0.25], ["Cl", "8f", 0.1797, 0.1621, 0.0664], ["Cl", "8f", 0.2297, 0.0451, 0.5916]], "relaxed_in": "r²SCAN+rVV10", "starting_structure": "a calculated one from the Alexandria database"}, "ground_state": {"method": "r²SCAN+rVV10", "program": "our DFT code", "energy_above_hull_meV_per_atom": 43, "magnetic_order": "none"}, "notes_on_the_results": {"notes": ["Part of Tl 6p lies far down, among the s bands, which pull its lower mark down to −15.0 eV, and can pull its centre too, which comes out at −7.50 eV, so neither is given as a value."]}, "run_times": {"this_property": ["Our DFT code, r²SCAN+rVV10 single point with density of states (12 atoms, 4×4×4 k-mesh, 9×9×9 k-mesh for the density of states): 24 s on 16 vCPUs (AMD EPYC)."]}}